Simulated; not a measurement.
{"material": "amorphous Zr₀.₆Al₀.₄O₁.₁N₀.₄₇ on 4H-SiC", "family": "amorphous insulators on GaN and silicon carbide", "design": {"channel": "4H-SiC", "host": "Zr", "guest": "Al", "share": 0.4, "nitrogen": 0.3}, "what": "one cell of amorphous Zr₀.₆Al₀.₄O₁.₁N₀.₄₇", "formula": "Al17Zr26N21O46", "method": "Quenched from the melt with the learned potential PET-MAD, which also gave the vibrations, and relaxed with its cell in r²SCAN (our DFT code). The gap with vibrations is from one snapshot, so its difference from the gap at rest is noisy. A gap is at Γ. It passes over one filled level for every 20 anions, and up to as many empty ones that are spread over fewer than ten atoms. The optical permittivity is from r²SCAN in VASP.", "check_against_measurements": {"summary": "Barriers for holes were compared with 18 photoemission values from three groups, mostly of simple oxides on GaN. A change of insulator within one group's values was 0.63 eV off, against 1.03 eV for predicting no change, but among the metal oxides alone it was hardly better than predicting no change. Barriers for electrons failed the same check (1.6 eV off, no better than no change), and oxynitrides, the interface's own dipole and the other properties are unchecked.", "properties": {"barrier for holes": {"bar": "missed, with an error in a change of 0.63 eV, where 0.5 was allowed and predicting no change gives 1.03", "least_change_taken_as_resolved": "0.65 eV"}}, "failed": {"barrier for electrons": "an error in a change of 1.63 eV, against a bar of 0.50 and 1.60 for predicting no change"}}, "known_limit": "Against 12 measured cases on GaN and SiC, ten of this method's conduction edges were within about 0.8 eV, as often high as low. MgO's was about 3 eV too low, and that of an oxide of Al and Ti 1.5 eV too high. So a change in the barrier for electrons between insulators was no better than predicting none.", "caveats": ["By our own rule, a cell is partly crystallised if its cations' strongest Bragg peak is over half a perfect crystal's. Glassy ones have 0.15 to 0.4 of it, and some lie between.", "The hybrid's gaps of these glasses can miss those of real films by about 2 eV either way. Silica's is 9.9 eV against a measured 8.9 (Afanas'ev and Stesmans, 2000), and MgO's barriers on GaN are 2.3 eV for holes and 0.1 for electrons, against a measured 1.2 and 2.8 (Supardan and colleagues, 2019)."], "quench_ps": 13.8, "partly_crystallised": false, "density_g_cm3": 4.658, "optical_permittivity_zz": 4.79, "gap_ev": {"r2scan": 2.751, "hse06": 3.559, "dielectric_dependent_pbe0": 3.979, "dielectric_dependent_pbe0_with_vibrations": 3.818}, "cations": {"Al": {"anions_around": 4.353, "median_bond_angstrom": 1.84}, "Zr": {"anions_around": 6.385, "median_bond_angstrom": 2.18}}, "largest_force_left_ev_angstrom": 0.03, "structure_from_learned_potential": {"lattice_angstrom": [[11.143, 0.0, 0.0], [0.0, 11.143, 0.0], [0.0, 0.0, 11.143]], "sites_fractional": [["O", 0.1809, 0.8153, 0.2477], ["Zr", 0.1138, 0.1491, 0.237], ["O", 0.3956, 0.9856, 0.5733], ["N", 0.7415, 0.5291, 0.702], ["N", 0.3352, 0.3573, 0.4162], ["Zr", 0.022, 0.0083, 0.5803], ["Zr", 0.1226, 0.5244, 0.7755], ["Zr", 0.8609, 0.2202, 0.0838], ["Zr", 0.2998, 0.4667, 0.2614], ["O", 0.0359, 0.6904, 0.4265], ["Zr", 0.5835, 0.167, 0.8814], ["O", 0.916, 0.3862, 0.0422], ["N", 0.4569, 0.2927, 0.9421], ["O", 0.4773, 0.9758, 0.1228], ["O", 0.2641, 0.6517, 0.8322], ["O", 0.7822, 0.1504, 0.4647], ["Al", 0.0097, 0.2246, 0.8077], ["N", 0.7511, 0.591, 0.2137], ["Zr", 0.6368, 0.2164, 0.3375], ["O", 0.5895, 0.7166, 0.6971], ["Al", 0.0467, 0.5285, 0.4618], ["Al", 0.9013, 0.7626, 0.4626], ["Zr", 0.0724, 0.7164, 0.1369], ["O", 0.8187, 0.3411, 0.5936], ["N", 0.6478, 0.2172, 0.7057], ["N", 0.3859, 0.873, 0.7736], ["O", 0.4086, 0.0739, 0.9045], ["Al", 0.511, 0.9872, 0.4556], ["N", 0.4875, 0.5307, 0.8995], ["O", 0.4938, 0.261, 0.2314], ["Zr", 0.283, 0.2205, 0.9968], ["Al", 0.7954, 0.1806, 0.6269], ["O", 0.9628, 0.0524, 0.1547], ["O", 0.3565, 0.7919, 0.0439], ["O", 0.6022, 0.7774, 0.2655], ["Zr", 0.3012, 0.0603, 0.7449], ["N", 0.3688, 0.2288, 0.7009], ["Al", 0.3888, 0.214, 0.3467], ["N", 0.5048, 0.1631, 0.4622], ["O", 0.0714, 0.3402, 0.4853], ["Al", 0.2659, 0.006, 0.4778], ["O", 0.2143, 0.5832, 0.1277], ["O", 0.0078, 0.5361, 0.6147], ["O", 0.5605, 0.8415, 0.5071], ["Zr", 0.2291, 0.2992, 0.562], ["Zr", 0.8587, 0.0193, 0.312], ["Al", 0.776, 0.526, 0.3583], ["Al", 0.4667, 0.8093, 0.6361], ["N", 0.2367, 0.4276, 0.9215], ["O", 0.0036, 0.5534, 0.1769], ["O", 0.6419, 0.9937, 0.9076], ["Zr", 0.915, 0.2883, 0.4121], ["O", 0.9196, 0.9019, 0.8867], ["Al", 0.5027, 0.2405, 0.6076], ["Zr", 0.6467, 0.6152, 0.8477], ["N", 0.0055, 0.0879, 0.3971], ["O", 0.9677, 0.273, 0.2376], ["O", 0.7884, 0.6493, 0.4757], ["O", 0.3969, 0.8786, 0.3555], ["O", 0.9206, 0.4718, 0.3883], ["O", 0.8537, 0.8347, 0.3278], ["O", 0.7043, 0.4895, 0.9738], ["O", 0.6048, 0.7689, 0.95], ["Zr", 0.2201, 0.79, 0.7081], ["Al", 0.7614, 0.7558, 0.2225], ["O", 0.1951, 0.113, 0.5812], ["N", 0.2767, 0.0888, 0.3296], ["N", 0.2036, 0.0575, 0.0889], ["O", 0.1419, 0.9528, 0.7707], ["O", 0.6246, 0.0118, 0.3396], ["Zr", 0.7647, 0.866, 0.9667], ["O", 0.099, 0.8221, 0.9912], ["Al", 0.593, 0.9263, 0.214], ["Zr", 0.3099, 0.9371, 0.1892], ["N", 0.9966, 0.3876, 0.7983], ["O", 0.3839, 0.6318, 0.3431], ["Zr", 0.4674, 0.8946, 0.9364], ["O", 0.0584, 0.7129, 0.7511], ["O", 0.8895, 0.7538, 0.1045], ["O", 0.9418, 0.1488, 0.9391], ["Zr", 0.0966, 0.4388, 0.053], ["Zr", 0.3945, 0.5277, 0.5217], ["O", 0.8982, 0.8845, 0.5579], ["N", 0.1657, 0.1652, 0.8648], ["Al", 0.9848, 0.7471, 0.8865], ["N", 0.9399, 0.1365, 0.6847], ["Zr", 0.848, 0.5635, 0.064], ["O", 0.4303, 0.4974, 0.135], ["O", 0.1959, 0.5456, 0.4049], ["O", 0.7323, 0.909, 0.1404], ["O", 0.7216, 0.3727, 0.3665], ["O", 0.6875, 0.247, 0.0071], ["Zr", 0.0737, 0.0101, 0.9482], ["Al", 0.6705, 0.3869, 0.6598], ["Zr", 0.3852, 0.4017, 0.7909], ["Al", 0.5062, 0.7356, 0.3849], ["O", 0.7601, 0.1514, 0.221], ["Al", 0.8942, 0.4541, 0.6851], ["N", 0.2591, 0.4562, 0.6557], ["Zr", 0.2237, 0.7389, 0.4194], ["O", 0.8195, 0.6928, 0.8992], ["N", 0.3415, 0.7054, 0.5771], ["O", 0.5637, 0.6054, 0.4729], ["Zr", 0.5556, 0.4063, 0.0422], ["Al", 0.6728, 0.6363, 0.585], ["O", 0.0305, 0.602, 0.958], ["N", 0.2071, 0.3161, 0.1576], ["Zr", 0.3409, 0.6097, 0.9883], ["N", 0.1701, 0.8792, 0.5285], ["N", 0.5132, 0.4128, 0.6246]]}, "structure_after_r2scan": {"lattice_angstrom": [[11.257, 0.157, 0.136], [0.157, 11.069, 0.048], [0.136, 0.048, 11.05]], "sites_fractional": [["O", 0.1774, 0.821, 0.2537], ["Zr", 0.1248, 0.1542, 0.2398], ["O", 0.3986, 0.9847, 0.5731], ["N", 0.7398, 0.53, 0.693], ["N", 0.3355, 0.355, 0.4269], ["Zr", 0.0247, 0.0126, 0.5696], ["Zr", 0.1114, 0.5202, 0.7796], ["Zr", 0.8649, 0.2171, 0.0855], ["Zr", 0.3016, 0.4657, 0.2676], ["O", 0.0371, 0.6912, 0.4063], ["Zr", 0.588, 0.1683, 0.8859], ["O", 0.9201, 0.382, 0.0348], ["N", 0.4588, 0.2951, 0.9437], ["O", 0.4764, 0.9759, 0.1219], ["O", 0.2615, 0.643, 0.8414], ["O", 0.7849, 0.1479, 0.4667], ["Al", 0.0095, 0.216, 0.8066], ["N", 0.7464, 0.5881, 0.2017], ["Zr", 0.6413, 0.2186, 0.3407], ["O", 0.5898, 0.721, 0.6938], ["Al", 0.0461, 0.5272, 0.4584], ["Al", 0.9015, 0.7636, 0.4403], ["Zr", 0.0427, 0.7274, 0.1745], ["O", 0.8199, 0.3379, 0.5911], ["N", 0.6488, 0.2197, 0.7081], ["N", 0.3868, 0.8719, 0.7762], ["O", 0.4079, 0.0766, 0.9044], ["Al", 0.5229, 0.9969, 0.4662], ["N", 0.4816, 0.5352, 0.9048], ["O", 0.4984, 0.2673, 0.2402], ["Zr", 0.2824, 0.2226, 0.9931], ["Al", 0.7963, 0.1786, 0.6281], ["O", 0.973, 0.051, 0.1585], ["O", 0.3571, 0.7947, 0.0482], ["O", 0.6041, 0.7816, 0.2643], ["Zr", 0.2994, 0.06, 0.7506], ["N", 0.3623, 0.2326, 0.7045], ["Al", 0.3939, 0.2132, 0.3552], ["N", 0.5128, 0.1675, 0.4718], ["O", 0.0707, 0.3484, 0.4783], ["Al", 0.2702, 0.0024, 0.4819], ["O", 0.204, 0.5825, 0.14], ["O", 0.0024, 0.5485, 0.6111], ["O", 0.5607, 0.8432, 0.5026], ["Zr", 0.2238, 0.3044, 0.5708], ["Zr", 0.8731, 0.0157, 0.3231], ["Al", 0.7714, 0.5297, 0.3514], ["Al", 0.4652, 0.8119, 0.6347], ["N", 0.2269, 0.4149, 0.9271], ["O", 0.9904, 0.558, 0.178], ["O", 0.6375, 0.9897, 0.8942], ["Zr", 0.9155, 0.2927, 0.4086], ["O", 0.9263, 0.8991, 0.8903], ["Al", 0.5001, 0.2459, 0.6168], ["Zr", 0.6417, 0.6156, 0.8438], ["N", 0.0121, 0.1008, 0.3978], ["O", 0.9748, 0.2803, 0.2314], ["O", 0.7856, 0.663, 0.4653], ["O", 0.382, 0.8576, 0.3577], ["O", 0.9155, 0.4786, 0.3903], ["O", 0.8782, 0.8194, 0.2893], ["O", 0.7018, 0.4841, 0.9651], ["O", 0.6035, 0.7663, 0.9502], ["Zr", 0.2225, 0.7843, 0.7178], ["Al", 0.7567, 0.7541, 0.2042], ["O", 0.1925, 0.1118, 0.5859], ["N", 0.2864, 0.0879, 0.3346], ["N", 0.2077, 0.0575, 0.0936], ["O", 0.1541, 0.9435, 0.7939], ["O", 0.618, 0.0159, 0.3352], ["Zr", 0.7644, 0.8627, 0.9514], ["O", 0.0911, 0.8097, 0.0158], ["Al", 0.5951, 0.9312, 0.2085], ["Zr", 0.3111, 0.933, 0.1931], ["N", 0.9979, 0.3776, 0.7778], ["O", 0.3891, 0.6226, 0.3465], ["Zr", 0.4695, 0.8961, 0.9354], ["O", 0.0613, 0.715, 0.7597], ["O", 0.878, 0.7461, 0.0781], ["O", 0.941, 0.1425, 0.9393], ["Zr", 0.0952, 0.4392, 0.0712], ["Zr", 0.3982, 0.5271, 0.5255], ["O", 0.8931, 0.9088, 0.5004], ["N", 0.1629, 0.1601, 0.8688], ["Al", 0.9875, 0.7421, 0.9018], ["N", 0.9383, 0.1268, 0.6856], ["Zr", 0.8449, 0.5566, 0.0472], ["O", 0.426, 0.5028, 0.1381], ["O", 0.1983, 0.5483, 0.4103], ["O", 0.7285, 0.9085, 0.1268], ["O", 0.725, 0.3745, 0.3651], ["O", 0.6896, 0.2416, 0.0129], ["Zr", 0.0751, 0.0043, 0.9613], ["Al", 0.6706, 0.3877, 0.6585], ["Zr", 0.3797, 0.4111, 0.7981], ["Al", 0.5054, 0.7348, 0.3829], ["O", 0.7743, 0.1487, 0.2327], ["Al", 0.8934, 0.4549, 0.6741], ["N", 0.257, 0.4621, 0.6593], ["Zr", 0.2298, 0.7395, 0.4191], ["O", 0.8153, 0.6899, 0.8812], ["N", 0.3468, 0.7052, 0.58], ["O", 0.5692, 0.604, 0.4694], ["Zr", 0.5524, 0.4108, 0.0423], ["Al", 0.6738, 0.6415, 0.5794], ["O", 0.0219, 0.5844, 0.949], ["N", 0.2128, 0.315, 0.1664], ["Zr", 0.3328, 0.6186, 0.0022], ["N", 0.1704, 0.8784, 0.5357], ["N", 0.513, 0.4163, 0.632]]}, "run_times": ["r²SCAN and HSE06 on the channel's crystal in our DFT code (8 atoms): 8 s on 16 vCPUs (Intel Xeon).", "melt, quench and vibrations of the glass with PET-MAD, 6 runs (110 atoms): 2,442 to 2,514 s each on 4 vCPUs (AMD EPYC).", "r²SCAN relaxation of the glass in our DFT code, 6 runs (110 atoms): 165 to 437 s each on 16 vCPUs (AMD EPYC).", "levels of the glass in our DFT code, once with HSE06 and twice with dielectric-dependent PBE0, 6 runs (110 atoms): 210 to 384 s each on 16 vCPUs (AMD EPYC, Intel Xeon).", "melt and quench of the insulator on the channel with PET-MAD, 10 runs (281 atoms): 1,113 to 1,869 s each on 16 vCPUs (AMD EPYC).", "r²SCAN relaxation of the stack in our DFT code, 10 runs (377 atoms): 162 to 458 s each on 16 vCPUs (Intel Xeon)."]}